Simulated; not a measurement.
{"formula": "Tl4Pa3NpO12", "space_group": "Im-3m", "property": "magnetic ground state among collinear orders", "method": {"name": "r²SCAN", "program": "dft", "known_error": "On compounds of Ce, Yb and the actinides in our tests, it told rightly whether a magnet has a net moment or is an antiferromagnet in 29 of 41, and gave moments to 30 of 43 that have no magnetic order."}, "notes": ["The moments are spins alone, and a site's is that within a sphere whose radius is about 0.4 of its atom's shortest bond.", "A label such as O2 counts that element's sites, in the structure's order.", "The values with spin–orbit coupling rest on a further run, with no atom moved and the spins started along c. All the others leave it out. A small change in an actinide's spin doesn't show that the coupling matters little.", "Few compounds of Pa have been made, so a missing competing phase is likelier than usual.", "A partly filled 5f shell has several states in r²SCAN, and a calculation can end in one that is up to 0.1 eV per atom above the lowest, with another gap and another ranking of the magnetic orders.", "The moments on neptunium are the spins alone, without the orbital moment, which opposes the spin and is usually as large or larger. The real moments on neptunium, and their order, may be quite different, or they may vanish.", "r²SCAN puts the filled 5f levels of neptunium too high and the empty ones too low, so the real gap may be much wider than r²SCAN's, as it was by 1.5 to 2 eV in our tests of three dioxides.", "With spin–orbit coupling a gap in r²SCAN is usually too narrow, so it needn't be nearer the real one than the gap without."], "caution": "Some of these results are doubtful; see the notes after them.", "values": {"magnetic_order": "antiferromagnetic", "kind_of_order_is_decided_in_this_method": true, "net_moment_μB_per_formula_unit": 0.0, "site_moments_μB": {"Np": [1.83, -1.83], "O2": [0.05, -0.05, 0.0]}, "with_spin_orbit": {"sizes_of_spin_moments_μB": {"Np": 1.7}}, "without_it_on_the_same_k_points": {"sizes_of_spin_moments_μB": {"Np": 1.83}}, "list_of_orders_from_another_structure_or_filling": [{"order": "the ground state's order (spins opposed in half of the Np–Np pairs at 7.55 Å)", "energy_meV_per_magnetic_atom": -415}, {"order": "parallel spins", "energy_meV_per_magnetic_atom": 0}, {"order": "spins opposed in all of the Np–Np pairs at 7.55 Å", "energy_meV_per_magnetic_atom": 7.5}, {"order": "no moments", "energy_meV_per_magnetic_atom": 222}]}, "structure": {"cell": {"a": 8.725}, "sites": [["Tl", "8c", 0.25, 0.25, 0.25], ["Pa", "6b", 0, 0.5, 0.5], ["Np", "2a", 0, 0, 0], ["O", "12d", 0.25, 0, 0.5], ["O", "12e", 0.2479, 0, 0]], "relaxed_in": "r²SCAN", "starting_structure": "a calculated one from the Alexandria database"}, "ground_state": {"method": "r²SCAN", "program": "dft", "energy_above_hull_meV_per_atom": 15}, "notes_on_the_results": {"notes": ["By their coarse meshes of k-points, the list's energies can be several meV off.", "Spins are opposed in half of the Np–Np pairs at 7.56 Å and in 2/3 at 8.73 Å. The spins form alternating (110) layers, 6.2 Å apart. With its spins parallel, the net moment is 2.00 μB per formula unit, which counts the spin outside the spheres too.", "This is the lowest state found from eight collinear starts. The list's distances and energies, per Np, are from rougher runs with fewer k-points, on the structure to which parallel spins first relaxed. With the two compared states relaxed and with the full k-points, this state lies 1.1 meV per Np below parallel spins. In the list, the states at 0 and +7.5 are metals.", "Parallel spins gain 465 meV per Np on leaving the crystal's symmetry, under which the electrons share a degenerate level's orbitals equally. That comes from filling some of those orbitals rather than others, together with the distortion, and mostly from the filling if the atoms hardly move. The comparison of the orders allows for it.", "Spin–orbit coupling, which the search of orders leaves out, splits an f shell's levels by itself, so the real crystal may gain nothing by distorting.", "In its magnetic order, a distortion strains the crystal by up to 0.3% and shifts atoms by up to 0.07 Å, which is averaged out in the structure that is given. Before that averaging, Np has 6 O (4 at 2.12 and 2 at 2.24 Å).", "The list is from before parallel spins gained 465 meV per Np, so its differences hold much of that gain, and aren't couplings of the spins.", "The ground state's band edges weren't searched for again with spin–orbit coupling, so its gap with that may be too wide."]}}